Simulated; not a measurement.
{"material": "P4₂/mnm IrO₂(100) on P6₃/mmc Ti₂GaC(10-10)", "family": "joints between two conductors", "design": {"substrate": "Ti2GaC", "film": "IrO2", "fit": 1}, "method": "One abrupt interface between two stoichiometric slabs in vacuum, at 0 K, with the film strained to the substrate. Indices are on the axes of each space group's standard setting. Each crystal was relaxed beforehand in r²SCAN+rVV10 in VASP. The learned potential PET-MAD ranked its faces and endings, and with D3 chose the arrangement, and but for magnetic metals and some other magnets set the film's thinning and inner displacements and each slab's far face, which DFT holds as they are. r²SCAN+rVV10 in our DFT code (PAW, 480 eV, dipole correction) relaxed up to 6 Å on each side of the interface, and the same atoms of each slab alone, for up to three pairs of endings. The values are those of the pair with the highest work of separation less the cost of its two cuts, which is the potential's less what the bare slabs gain in DFT.", "check_against_measurements": {"summary": "The works were compared with published values for 30 pairs. The 6 pairs of solid elements, whose values rest on estimated surface energies, were 0.27 J/m² off (root mean square), but the 24 of a metal on a carbide, nitride or boride, mostly measured as liquid drops and then raised by 28% (the median by which the solid metals' calculated surface energies exceed their liquids' measured surface tensions), were 1.3 J/m² too high on average, and their differences hardly beat predicting none (1.15 against 1.26 J/m²). The work functions of 41 faces, nearly all of elements, were 0.31 eV off, and 0.11 eV too low on average. Works between other compounds, and the distance, are unchecked. About a fifth of the library was added after this comparison: most of its magnets, ordered alloys and semimetals, every crystal of over 24 atoms, and those with Pr, Nd or a noble gas.", "properties": {"work of separation": {"bar": "missed, with an error in a change of 1.18 J/m², against a bar of 0.45 and 1.44 for predicting no change", "least_change_taken_as_resolved": "1.45 J/m²"}, "contact potential": {"bar": "missed, with an error in a change of 0.41 eV, against a bar of 0.30 and 0.82 for predicting no change", "least_change_taken_as_resolved": "0.45 eV"}}}, "warnings": ["Nothing tests how far the two crystals would react in time, or whether this interface could be grown. Other faces, endings or oxygen contents can give very different values."], "caution": "Some of these results are doubtful; see the notes after them.", "substrate": {"formula": "Ti2GaC", "space_group": "P6_3/mmc", "lattice_lengths_A": [3.064, 3.064, 13.316], "face": "(10-10)", "cells_in_the_ending": 1, "outer_planes_before_relaxing": "Ga, Ti₂ at 0.9 Å, C₂ at 1.8 Å, Ti₂Ga at 2.7 Å", "on_the_relaxed_bare_face": "each element's outermost atom lies at a depth of 0.0 Å for Ga, 0.7 Å for Ti and 1.3 Å for C", "bare_work_function_eV": 4.07}, "film": {"formula": "IrO2", "space_group": "P4_2/mnm", "lattice_lengths_A": [4.47, 4.47, 3.159], "face": "(100)", "cells_in_the_ending": 1, "outer_planes_before_relaxing": "O, Ir at 0.9 Å, O at 1.7 Å, O at 2.2 Å", "on_the_relaxed_bare_face": "each element's outermost atom lies at a depth of 0.0 Å for O and 0.9 Å for Ir", "note": "The lattice lengths are the unstrained crystal's, and the bare levels the strained film's.", "bare_work_function_eV": 6.06}, "fit": "3 cells of IrO₂(100) on 1 of Ti₂GaC(10-10), with [001] along [1-210], in 40.8 Å² and 94 atoms; the film is strained by −0.7% and −3.0% in the plane and +2.4% along its normal", "values": {"work_of_separation_J_per_m2": 4.2, "shortest_distance_across_A": 1.87, "contact_potential_eV": 1.98}, "standard_errors": {}, "definitions": {"work_of_separation_J_per_m2": "The energy to part the interface into two relaxed slabs, with the film still strained.", "shortest_distance_across_A": "The shortest distance between an atom of the substrate and one of the film.", "contact_potential_eV": "The film's work function less the substrate's, on the bare faces that join."}, "search": ["the learned potential PET-MAD, with D3's dispersion, relaxed 32 placings, and has a work of separation of 4.21 J/m² for this one", "Ti₂GaC ends, before relaxing and in one cell of its face, in Ga, Ti₂ at 0.9 Å, C₂ at 1.8 Å, Ti₂Ga at 2.7 Å", "IrO₂ ends, before relaxing and in one cell of its face, in O, Ir at 0.9 Å, O at 1.7 Å, O at 2.2 Å"], "other_endings": [], "bonding": "shortest distance across 1.87 Å (O–Ti, the film's atom first); contacts within 1.17 times their covalent radii and 0.7 Å of both atoms' shortest: O–Ti 14.7 per nm² at 1.87–2.14 Å, Ir–C 2.5 per nm² at 2.12 Å, Ir–Ga 2.5 per nm² at 2.44 Å", "structure": {"cell_A": [[3.064, 0.0, 0.0], [0.0, 13.316, 0.0], [0.0, 0.0, 40.32]], "symbols": "Ga Ti Ti C C Ti Ti Ga Ti Ti Ga C C Ti Ti Ga Ti Ti Ga C C Ti Ti Ga Ti Ti Ga C C Ti Ti Ga Ti Ti Ga C C Ti Ti Ga O Ir O O Ir O O Ir O O Ir O O Ir O O Ir O O Ir O O Ir O O Ir O O Ir O O Ir O O Ir O O Ir O O Ir O O Ir O O Ir O O Ir O O Ir O", "substrate_atoms": 40, "positions_from_the_learned_potential_A": [[0.0, 9.98, 6.66], [1.53, 7.83, 7.42], [1.53, 12.14, 7.42], [3.06, 0.03, 8.09], [3.06, 6.62, 8.09], [1.53, 5.52, 9.04], [1.53, 1.14, 9.04], [1.53, 9.99, 9.13], [3.06, 7.81, 9.93], [0.0, 12.17, 9.93], [3.06, 3.33, 9.91], [1.53, 0.01, 10.79], [1.53, 6.65, 10.79], [0.0, 5.51, 11.68], [0.0, 1.14, 11.68], [3.06, 9.99, 11.66], [1.53, 7.8, 12.55], [1.53, 12.17, 12.55], [1.53, 3.33, 12.55], [0.0, 0.0, 13.43], [0.0, 6.66, 13.43], [1.53, 5.51, 14.32], [1.53, 1.15, 14.32], [1.53, 9.99, 14.32], [3.06, 7.8, 15.24], [0.0, 12.14, 15.16], [0.0, 3.33, 14.69], [1.53, 13.24, 16.06], [1.53, 6.72, 16.18], [0.0, 5.61, 17.09], [0.0, 1.07, 16.82], [0.0, 10.0, 16.94], [1.53, 7.97, 18.13], [1.54, 12.14, 17.96], [1.53, 3.4, 16.73], [3.06, 0.13, 18.58], [0.0, 6.64, 18.87], [1.53, 5.57, 19.83], [1.53, 0.73, 19.87], [0.0, 2.94, 18.68], [3.06, 1.06, 33.66], [1.53, 0.53, 32.62], [3.06, 12.89, 31.77], [1.53, 1.76, 31.15], [3.06, 2.71, 30.32], [1.53, 12.5, 29.46], [3.06, 1.4, 28.87], [1.53, 0.49, 28.01], [3.06, 12.89, 27.17], [1.53, 1.79, 26.56], [3.06, 2.72, 25.7], [1.53, 12.49, 24.86], [3.06, 1.38, 24.24], [1.53, 0.43, 23.39], [3.06, 12.95, 22.4], [1.53, 1.57, 21.71], [3.06, 2.71, 21.08], [1.53, 12.04, 20.05], [3.06, 9.94, 33.66], [1.53, 9.4, 32.62], [3.06, 8.45, 31.77], [1.53, 10.64, 31.15], [3.06, 11.59, 30.32], [1.53, 8.06, 29.46], [3.06, 10.28, 28.87], [1.53, 9.37, 28.01], [3.06, 8.45, 27.17], [1.53, 10.67, 26.56], [3.06, 11.58, 25.73], [1.53, 8.04, 24.9], [3.06, 10.24, 24.32], [1.53, 9.33, 23.47], [3.06, 8.43, 22.58], [1.53, 10.63, 22.08], [3.06, 11.39, 21.16], [1.53, 8.61, 20.05], [3.06, 5.5, 33.66], [1.53, 4.97, 32.62], [3.06, 4.01, 31.77], [1.53, 6.2, 31.15], [3.06, 7.15, 30.32], [1.53, 3.62, 29.46], [3.06, 5.84, 28.87], [1.53, 4.93, 28.01], [3.06, 4.01, 27.17], [1.53, 6.23, 26.56], [3.06, 7.14, 25.73], [1.53, 3.68, 24.88], [3.06, 5.92, 24.22], [1.53, 4.98, 23.42], [3.06, 3.98, 22.69], [1.53, 6.33, 21.67], [0.0, 7.47, 20.83], [1.53, 3.88, 20.58]], "relaxed_positions_A": [[0.0, 9.98, 6.66], [1.53, 7.83, 7.42], [1.53, 12.14, 7.42], [3.06, 0.03, 8.09], [3.06, 6.62, 8.09], [1.53, 5.52, 9.04], [1.53, 1.14, 9.04], [1.53, 9.99, 9.13], [3.06, 7.81, 9.93], [0.0, 12.17, 9.93], [3.06, 3.33, 9.91], [1.53, 0.01, 10.79], [1.53, 6.65, 10.79], [0.0, 5.51, 11.68], [0.0, 1.14, 11.68], [3.06, 9.99, 11.66], [1.53, 7.8, 12.55], [1.53, 12.17, 12.55], [1.53, 3.33, 12.55], [0.0, 0.0, 13.43], [0.0, 6.66, 13.43], [1.53, 5.51, 14.32], [1.53, 1.15, 14.32], [1.53, 9.99, 14.32], [3.06, 7.81, 15.25], [-0.0, 12.13, 15.16], [-0.0, 3.33, 14.69], [1.53, 13.22, 16.07], [1.53, 6.73, 16.2], [-0.0, 5.6, 17.1], [-0.0, 1.1, 16.82], [-0.0, 10.0, 16.93], [1.53, 7.94, 18.16], [1.53, 12.16, 17.94], [1.53, 3.38, 16.74], [3.06, 0.16, 18.54], [-0.0, 6.63, 18.88], [1.53, 5.55, 19.84], [1.53, 0.81, 19.8], [-0.0, 3.11, 18.72], [3.06, 1.08, 33.67], [1.53, 0.55, 32.63], [3.06, 12.91, 31.77], [1.53, 1.79, 31.15], [3.06, 2.73, 30.33], [1.53, 12.52, 29.47], [3.06, 1.43, 28.87], [1.53, 0.51, 28.02], [3.07, 12.91, 27.18], [1.53, 1.81, 26.57], [3.06, 2.73, 25.7], [1.53, 12.54, 24.94], [3.06, 1.44, 24.22], [1.53, 0.43, 23.42], [3.06, 12.73, 22.68], [1.53, 1.48, 21.69], [3.06, 2.68, 21.12], [1.53, 12.18, 20.08], [3.06, 9.96, 33.67], [1.53, 9.43, 32.63], [3.06, 8.47, 31.77], [1.53, 10.66, 31.15], [3.06, 11.61, 30.33], [1.53, 8.09, 29.47], [3.06, 10.3, 28.87], [1.53, 9.39, 28.02], [3.07, 8.47, 27.18], [1.53, 10.69, 26.57], [3.06, 11.6, 25.74], [1.53, 8.07, 24.88], [3.06, 10.26, 24.32], [1.53, 9.37, 23.45], [3.06, 8.45, 22.57], [1.53, 10.64, 22.02], [3.06, 11.48, 21.12], [1.53, 8.6, 20.05], [3.06, 5.52, 33.67], [1.53, 4.99, 32.63], [3.06, 4.03, 31.77], [1.53, 6.22, 31.15], [3.06, 7.17, 30.33], [1.53, 3.65, 29.47], [3.06, 5.86, 28.87], [1.53, 4.95, 28.02], [3.07, 4.03, 27.18], [1.53, 6.25, 26.57], [3.06, 7.17, 25.72], [1.53, 3.7, 24.9], [3.06, 5.95, 24.23], [1.53, 5.0, 23.43], [3.06, 3.97, 22.75], [1.53, 6.32, 21.66], [-0.0, 7.47, 20.82], [1.53, 3.87, 20.66]], "largest_force_eV_per_A": 0.039}, "notes_on_the_results": {"warnings": ["The joined cell has rearranged, moving an atom of Ga in Ti₂GaC by 1.8 Å, and another search could end elsewhere."]}, "run_times": ["structure search with the learned potential PET-MAD and D3 (94 atoms): 257 s on 16 vCPUs (AMD EPYC).", "r²SCAN+rVV10 relaxation of a slab in our DFT code, 3 runs (40 to 94 atoms): 130 to 426 s each on 16 vCPUs (Intel Xeon).", "r²SCAN+rVV10 single point of a slab in our DFT code, 3 runs (40 to 94 atoms): 51 to 333 s each on 16 vCPUs (AMD EPYC, Intel Xeon)."]}